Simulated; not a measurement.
{"reaction": "Al(allyl)Cl2 → AlCl2 + allyl", "what": "Loss of allyl from (allyl)dichloroaluminium as a radical, in the gas", "ligands": {"allyl": "allyl"}, "about": "Each species is calculated as one uncharged molecule in vacuum, in its lowest form found, whatever its form in a real solid, liquid or vapour. Molecules are chosen to fill series, and some have never been made.", "series": ["Loss of allyl from M(allyl)Cl2 as a radical, in the gas", "Loss of X from AlCl2X as a radical, in the gas", "Loss of allyl from Al(allyl)Z2 as a radical, in the gas"], "method": {"program": "The DFT code, in Gaussian basis sets, with all electrons and scalar relativity (X2C).", "structures": "Shapes, conformers and spins were searched with the learned potential OrbMol-v2. The lowest few of each spin were then relaxed in PBE0-D3(BJ), which also gave the harmonic vibrations. That used x2c-TZVPPall on C and H, and the energies' basis on other atoms.", "energies": "Single points on those structures, each with a search for lower electronic states, in x2c-TZVPPall (quadruple zeta from K on) with added diffuse functions, and with no counterpoise correction. Open shells are unrestricted, and so is a singlet where that lowers it. Each species has the spin that is lowest in ωB97M-V, which is the main method. ωB97M(2) is a double hybrid.", "CCSD(T)": "On restricted Hartree–Fock orbitals, in x2c-TZVPPall, plus MP2's change on going to x2c-QZVPPall with added diffuse functions. Hf to Hg instead have cc-pwCVTZ-PP and cc-pwCVQZ-PP, with core potentials. The valence is correlated, with any shells just under it, and the rest is frozen. It isn't extrapolated to a complete basis. Where CCSD(T)'s reference wasn't Hartree–Fock's lowest determinant, both runs of MP2 kept that reference, by maximum overlap. ", "thermal_terms": "An ideal gas at 1 bar, of rigid rotors with PBE0-D3(BJ)'s unscaled harmonic vibrations. The entropy of modes under about 100 cm⁻¹ is damped by Grimme's formula. Only one conformer counts, so entropies and free energies of floppy molecules are rough. All the methods share these terms, and the spin–orbit shift.", "charges_and_bond_orders": "Intrinsic charges and spin populations come from the DFT code's own form of intrinsic atomic orbitals, and bond orders are Wiberg–Mayer indices in similar orbitals.", "spin_orbit_coupling": "Only degenerate radicals' first-order lowering is counted, from their PBE0 orbitals, or for a free atom from the DFT code's built-in PBE atom."}, "check_against_measurements": "This reaction counts as unchecked, as the check had too few cases like it. On 36 measured main-group bond enthalpies (nearly all to H, halogens or alkyls, and none of them to Ga or In), ωB97M-V is off by a mean of 10 kJ/mol (3.1%), and passes the marks that were set beforehand.", "check_of_the_search": "Of 139 random reactions that were searched again, with 2.5 times the effort and other random starts, 0 of 263 species and 2 of 32 saddles came out over 4 kJ/mol lower. The largest fall in a barrier was 41 kJ/mol (13%). The reaction enthalpies moved by a mean of 0.1 kJ/mol (0.04%). That leaves out 1 whose repeat hadn't ended.", "doubts": ["Some of these results are doubtful; see the notes after them."], "products_less_reactants": {"enthalpy_at_298_K_kJ_per_mol": {"ωB97M-V": 287.1, "PBE0-D3(BJ)": 264.8, "r²SCAN-D4": 251.0, "ωB97M(2)": 282.7, "CCSD(T)": 277.8}, "agreement": "The 5 values agree on its sign. They span 36 kJ/mol, or 13% of ωB97M-V's.", "its_parts_kJ_per_mol": {"ωB97M-V electronic energy": 297.4, "spin–orbit shift": 0.0, "PBE0-D3(BJ) zero-point energy": -11.7, "heating to 298 K": 1.4}, "PBE0-D3(BJ)_entropy_at_298_K_J_per_mol_K": 166, "ωB97M-V_Gibbs_energy_at_1_bar_kJ_per_mol": {"298 K": 238, "500 K": 203, "700 K": 169}, "D3(BJ)_dispersion's_part_of_PBE0's_value_kJ_per_mol": 11.1}, "the_broken_bond_in_PBE0-D3(BJ)": {"ligand": "allyl", "binds": "by 2 of its 3 possible donor atoms", "distances_Å": {"Al–C": [1.943, 2.31, 2.737]}, "sum_of_those_bonds'_orders": 0.98, "ligand's_intrinsic_charge_e": -0.32, "ligand's_Bader_charge_e": -0.72, "electronic_energy_to_part_the_unrelaxed_fragments_kJ_per_mol": 323, "their_relaxation_afterwards_kJ_per_mol": {"the rest": 0, "the ligand": -49}}, "ceilings_on_the_rate": {"method": "A rough ceiling, as no path was searched: the equilibrium constant, times the rate at which the two products would rejoin if every collision of hard spheres 5 Å across did so, and at most kT/h. A barrier to rejoining, a change of spin or the need to line up makes the real rate lower, perhaps by powers of ten. It's the forward rate alone, in the high-pressure limit, so a small molecule at a reactor's pressure can be far slower, and a surface far faster. The rates aren't checked against measurements, and an error of 10 kJ/mol changes one 8-fold at 300 °C. The methods share their entropies, whose error can be tenfold too, and isn't in the spread.", "200 °C": {"log10_of_the_rate_per_s": {"ωB97M-V": -13.1, "PBE0-D3(BJ)": -10.6, "r²SCAN-D4": -9.1, "ωB97M(2)": -12.6, "CCSD(T)": -12.0}, "spread_across_methods_in_powers_of_ten": 4.0, "in_ωB97M-V": {"set_by": "the products' parting", "ΔH_kJ_per_mol": 286, "log10_of_the_prefactor_of_exp(−ΔH/RT)_per_s": 18.5}}, "300 °C": {"log10_of_the_rate_per_s": {"ωB97M-V": -7.5, "PBE0-D3(BJ)": -5.5, "r²SCAN-D4": -4.3, "ωB97M(2)": -7.1, "CCSD(T)": -6.7}, "spread_across_methods_in_powers_of_ten": 3.3, "in_ωB97M-V": {"set_by": "the products' parting", "ΔH_kJ_per_mol": 285, "log10_of_the_prefactor_of_exp(−ΔH/RT)_per_s": 18.4}}, "400 °C": {"log10_of_the_rate_per_s": {"ωB97M-V": -3.7, "PBE0-D3(BJ)": -1.9, "r²SCAN-D4": -0.9, "ωB97M(2)": -3.3, "CCSD(T)": -2.9}, "spread_across_methods_in_powers_of_ten": 2.8, "in_ωB97M-V": {"set_by": "the products' parting", "ΔH_kJ_per_mol": 283, "log10_of_the_prefactor_of_exp(−ΔH/RT)_per_s": 18.3}}}, "species": [{"species": "Al(allyl)Cl2", "name": "(allyl)dichloroaluminium", "formula": "C3H5AlCl2", "spin": "singlet", "starts_relaxed": {"by the learned potential": 32, "by DFT, until clearly higher": 2}, "in_PBE0-D3(BJ)": {"bonds_to_the_centre": [{"ligand": "allyl", "count": 1, "binds": "by 2 of its 3 possible donor atoms", "distances_Å": {"Al–C": [1.943, 2.31, 2.737]}, "sum_of_those_bonds'_orders": 0.98, "ligand's_intrinsic_charge_e": -0.32}, {"ligand": "Cl", "count": 2, "distances_Å": {"Al–Cl": 2.093}, "bond_order": 0.93, "relaxed_force_constant_N_per_m": 251, "ligand's_intrinsic_charge_e": -0.37}], "angles_degrees": {"Cl–Al–Cl": [118], "Cl–Al–allyl": [115, 123]}, "centre's_charge_e": {"intrinsic": 1.06, "Bader": 2.37}, "dipole_moment_D": 2.66, "highest_filled_level_eV": -7.36, "orbital_gap_eV": 6.17, "zero_point_energy_kJ_per_mol": 192.5, "entropy_at_298_K_J_per_mol_K": 382, "strongest_harmonic_infrared_bands_[cm⁻¹,km/mol]": [[572, 97], [639, 112], [685, 75], [945, 43], [979, 54]], "atoms_Å": "Al 0.000 0.000 0.000; C -0.782 -1.509 0.943; C 0.564 -1.599 1.569; C 1.694 -1.940 0.925; H -1.588 -1.348 1.650; H -1.001 -2.321 0.252; H 0.658 -1.199 2.575; H 2.657 -1.863 1.412; H 1.679 -2.345 -0.082; Cl 0.559 -0.179 -2.009; Cl 0.215 1.867 0.918"}}, {"species": "AlCl2", "name": "aluminium dichloride", "formula": "AlCl2", "spin": "doublet", "⟨S²⟩_in_ωB97M-V": 0.751, "starts_relaxed": {"by the learned potential": 8, "by DFT, until clearly higher": 3}, "in_PBE0-D3(BJ)": {"bonds_to_the_centre": [{"ligand": "Cl", "count": 2, "distances_Å": {"Al–Cl": 2.101}, "bond_order": 1.0, "relaxed_force_constant_N_per_m": 241, "ligand's_intrinsic_charge_e": -0.36}], "angles_degrees": {"Cl–Al–Cl": [119]}, "centre's_charge_e": {"intrinsic": 0.72, "Bader": 1.63}, "centre's_intrinsic_spin_population": 0.83, "dipole_moment_D": 1.49, "highest_filled_level_eV": -6.72, "orbital_gap_eV": 3.38, "zero_point_energy_kJ_per_mol": 7.0, "entropy_at_298_K_J_per_mol_K": 290, "strongest_harmonic_infrared_bands_[cm⁻¹,km/mol]": [[144, 7], [456, 46], [571, 169]], "atoms_Å": "Al 0.000 0.000 0.000; Cl 0.997 0.455 -1.792; Cl 0.917 -1.303 1.369"}}, {"species": "allyl", "name": "allyl radical", "formula": "C3H5", "smiles": "[CH2]C=C", "spin": "doublet", "⟨S²⟩_in_ωB97M-V": 0.783}], "notes_on_the_results": {"doubts": ["The DFT code warned of allyl in CCSD(T) (reference not lowest), so that method's value is less sure."]}, "run_times": ["search over shapes, conformers and spins, with the learned potential OrbMol-v2, 3 runs (3 to 11 atoms): 9 to 71 s each on 4 vCPUs (AMD EPYC).", "PBE0-D3(BJ) relaxations and vibrations, in the DFT code, 3 runs (3 to 11 atoms): 31 to 149 s each on 4 vCPUs (AMD EPYC).", "single points in four functionals, with PBE0's charges and bond orders, in the DFT code, 3 runs (3 to 11 atoms): 10 to 86 s each on 4 vCPUs (AMD EPYC).", "CCSD(T) in a triple-zeta basis, and MP2 in a quadruple-zeta one, in the DFT code (11 atoms): 46 s on 16 vCPUs (AMD EPYC).", "CCSD(T) in a triple-zeta basis, and MP2 in a quadruple-zeta one, in the DFT code (3 atoms): 8 s on 4 vCPUs (AMD EPYC).", "CCSD(T) in a triple-zeta basis, and MP2 in a quadruple-zeta one, in the DFT code, 2 runs (8 atoms): 27 to 34 s each on 8 vCPUs (AMD EPYC).", "PBE0-D3(BJ) single points of the two unrelaxed fragments, in the DFT code (3 atoms): 5 s on 4 vCPUs (AMD EPYC)."]}